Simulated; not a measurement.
{"formula": "BaIn2ZrF8", "space_group": "P2/m", "property": "orbital make-up of the electronic states", "method": {"name": "r²SCAN, with Löwdin's projections of the states", "program": "our DFT code", "known_error": "In our tests on 61 crystals, our DFT code and VASP agreed within 0.05 eV on a centre and 1 point on a share nine times in ten, but another choice of orbitals often changes a share by 10 to 60% of itself, and typically moves a centre by 0.1 eV, or by 0.3 for an early metal's d and 0.7 for a metal's p."}, "notes": ["Our DFT code projects the states on free atoms' orbitals, made orthogonal by Löwdin's method, and our own script averages over energy, so counts and shares are approximate.", "A shell's centre is the mean energy of the middle 80% of its filled states, over all its element's atoms, and its marks are the means around their 10% and 90% points. Its count includes its share of the bonds, so a formally empty shell has one too.", "What a shell has below the lowest energy that is counted, as in the 2s bands of N, O and F, is left out, so its count can be short.", "Energies are from the valence-band top, and states are counted down to −12 eV, or −17 for Ba 5p and In 5s. A shell may have gaps between its marks, so its centre is a mean and needn't be a level. Weight in a distant band can pull a mark far out, and the centre too.", "The shares of the highest filled and the lowest empty state are means over any states that are degenerate with them. Those within 0.3 eV can differ, since a flatter band nearby can outweigh that state.", "The rest of the states lies in shells that aren't named, such as most elements' outer s, or in no orbital, as between the atoms. Most metals' empty p shells aren't projected on, so their neighbours' counts and shares take in part of that weight.", "The empty d shell of Ba is projected on for the shares, and not for the counts.", "The d shell of Ba is wide enough to take in part of the neighbours' states, so its weight in the filled states can be too high.", "These states are calculated without spin–orbit coupling, which would split Ba 5p and In 5p.", "The remaining notes are on the crystal's structure and ground state.", "The gap of a halide in r²SCAN is typically 25 to 35% too narrow, by our tests."], "values": {"filled_shells": {"Ba 5p": {"electrons_per_atom": 5.9, "centre_eV": -11.6, "lower_mark_eV": -11.7, "upper_mark_eV": -10.7}, "In 5s": {"electrons_per_atom": 1.8, "centre_eV": -1.6, "lower_mark_eV": -5.4, "upper_mark_eV": -0.3}, "In 5p": {"electrons_per_atom": 0.4, "centre_eV": -4.2, "lower_mark_eV": -6.0, "upper_mark_eV": -0.9}, "Zr 4d": {"electrons_per_atom": 1.5, "centre_eV": -5.76, "lower_mark_eV": -6.2, "upper_mark_eV": -4.6}, "F 2p": {"electrons_per_atom": 5.6, "centre_eV": -4.41, "lower_mark_eV": -5.9, "upper_mark_eV": -3.4}}, "shares_within_0.3_eV_of_the_valence_band_top_percent": {"In 5s": 74, "F 2p": 21, "In 5p": 2, "Zr 4d": 1, "the rest": 1}, "shares_within_0.3_eV_of_the_conduction_band_bottom_percent": {"In 5p": 75, "Ba 5d": 7, "F 2p": 7, "Zr 4d": 3, "In 5s": 1, "the rest": 7}, "shares_of_the_highest_filled_state_percent": {"In 5s": 78, "F 2p": 21, "In 5p": 1, "the rest": 1}, "shares_of_the_lowest_empty_state_percent": {"In 5p": 74, "Ba 5d": 9, "F 2p": 7, "Zr 4d": 3, "the rest": 7}}, "structure": {"cell": {"a": 4.401, "b": 7.918, "c": 6.483, "beta": 93.52}, "sites": [["Ba", "1a", 0, 0, 0], ["In", "2l", 0.5, 0.2493, 0.5], ["Zr", "1b", 0, 0.5, 0], ["F", "2m", 0.4981, 0, 0.2471], ["F", "2n", 0.389, 0.5, 0.1775], ["F", "4o", 0.101, 0.3014, 0.8141]], "relaxed_in": "r²SCAN", "starting_structure": "a calculated one from the Alexandria database"}, "ground_state": {"method": "r²SCAN", "program": "our DFT code", "energy_above_hull_meV_per_atom": 141, "magnetic_order": "none"}, "notes_on_the_results": {"notes": ["The highest energy at which Ba 5p holds most of the states is −11.50 eV, and the next band begins 5.15 eV above that."]}, "run_times": {"this_property": ["Our DFT code, r²SCAN single point with density of states, 2 runs (12 atoms, 96 k-points, 819-point k-mesh for the density of states): 21 to 24 s each on 16 vCPUs (AMD EPYC).", "Of these, the runs added for the analysis of the shells (methods run: r²SCAN) used 5.6 vCPU-minutes.", "Of these, the runs added for the analysis of the band edges (methods run: r²SCAN) used 6.4 vCPU-minutes.", "A calculation may also rest on runs that weren't added for it."]}}